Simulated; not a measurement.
{"formula": "Th4Pd10In21", "space_group": "C2/m", "property": "electric field gradients and quadrupole couplings", "method": {"name": "r²SCAN", "program": "our DFT code", "known_error": "In our tests on 74 crystals, 83 quadrupole couplings of various elements lay typically 10% from the measured ones, and within 25% four times in five, though small ones can be far off."}, "notes": ["The gradients are for atoms at rest. Vzz is the tensor's principal value of largest size. A coupling is the size of eQVzz/h, for the isotope's tabulated quadrupole moment Q (Stone, IAEA, INDC(NDS)-0833, 2021). A site's number counts its element's sites in the structure's order.", "Spin–orbit coupling is left out, which can move the gradients at and beside Th and In. In our tests it moved some heavy elements' by next to nothing, and Bi's in Bi₂Se₃ by over half.", "We haven't compared a gradient at Th1 and Th2 with measurement, so the known error doesn't cover it."], "caution": "Some of these results are doubtful; see the notes after them.", "values": {"sites": {"Th1": {"Vzz_1e21_V_per_m2": 22.3, "asymmetry": 0.48, "isotope": "229Th", "quadrupole_coupling_size_MHz": 1676, "highest_NQR_line_MHz": 483}, "Th2": {"Vzz_1e21_V_per_m2": 26.8, "asymmetry": 0.35, "isotope": "229Th", "quadrupole_coupling_size_MHz": 2013, "highest_NQR_line_MHz": 590}, "Pd1": {"Vzz_1e21_V_per_m2": -2.14, "asymmetry": 0.74, "isotope": "105Pd", "quadrupole_coupling_size_MHz": 34.2, "highest_NQR_line_MHz": 9.44}, "Pd2": {"Vzz_1e21_V_per_m2": 1.2, "asymmetry": 0.25, "isotope": "105Pd", "quadrupole_coupling_size_MHz": 19.1, "highest_NQR_line_MHz": 5.66}, "Pd3": {"Vzz_1e21_V_per_m2": -1.17, "asymmetry": 0.96, "isotope": "105Pd", "quadrupole_coupling_size_MHz": 18.6, "highest_NQR_line_MHz": 4.96}, "Pd4": {"Vzz_1e21_V_per_m2": -1.97, "asymmetry": 0.77, "isotope": "105Pd", "quadrupole_coupling_size_MHz": 31.4, "highest_NQR_line_MHz": 8.63}, "Pd5": {"Vzz_1e21_V_per_m2": 0.99, "asymmetry": 0.65, "isotope": "105Pd", "quadrupole_coupling_size_MHz": 15.8, "highest_NQR_line_MHz": 4.44}, "In1": {"Vzz_1e21_V_per_m2": 8.42, "asymmetry": 0.59, "Vzz_axis": "at 88° to its shortest bond (to Pd)", "isotope": "115In", "quadrupole_coupling_size_MHz": 157, "highest_NQR_line_MHz": 25.4}, "In2": {"Vzz_1e21_V_per_m2": 7.34, "asymmetry": 0.59, "Vzz_axis": "at 55° to its shortest bond (to Pd)", "isotope": "115In", "quadrupole_coupling_size_MHz": 137, "highest_NQR_line_MHz": 22.2}, "In3": {"Vzz_1e21_V_per_m2": -9.34, "asymmetry": 0.8, "Vzz_axis": "towards a neighbouring Pd", "isotope": "115In", "quadrupole_coupling_size_MHz": 174, "highest_NQR_line_MHz": 27.5}, "In4": {"Vzz_1e21_V_per_m2": 7.34, "asymmetry": 0.33, "Vzz_axis": "at 54° to its shortest bond (to Pd)", "isotope": "115In", "quadrupole_coupling_size_MHz": 137, "highest_NQR_line_MHz": 22.6}, "In5": {"Vzz_1e21_V_per_m2": -7.6, "asymmetry": 1.0, "isotope": "115In", "quadrupole_coupling_size_MHz": 142, "highest_NQR_line_MHz": 21.6}, "In6": {"Vzz_1e21_V_per_m2": 9.11, "asymmetry": 0.56, "Vzz_axis": "at 88° to its shortest bond (to Pd)", "isotope": "115In", "quadrupole_coupling_size_MHz": 170, "highest_NQR_line_MHz": 27.6}, "In7": {"Vzz_1e21_V_per_m2": 10.5, "asymmetry": 0.4, "Vzz_axis": "at 86° to its shortest bond (to Pd)", "isotope": "115In", "quadrupole_coupling_size_MHz": 195, "highest_NQR_line_MHz": 32.1}, "In8": {"Vzz_1e21_V_per_m2": 6.07, "asymmetry": 0.9, "Vzz_axis": "at 21° to its shortest bond (to Pd)", "isotope": "115In", "quadrupole_coupling_size_MHz": 113, "highest_NQR_line_MHz": 17.6}, "In9": {"Vzz_1e21_V_per_m2": -16.2, "asymmetry": 0.76, "Vzz_axis": "towards a neighbouring Pd", "isotope": "115In", "quadrupole_coupling_size_MHz": 302, "highest_NQR_line_MHz": 47.9}, "In10": {"Vzz_1e21_V_per_m2": 6.31, "asymmetry": 0.48, "Vzz_axis": "towards a neighbouring Pd", "isotope": "115In", "quadrupole_coupling_size_MHz": 118, "highest_NQR_line_MHz": 19.3}, "In11": {"Vzz_1e21_V_per_m2": -3.0, "asymmetry": 0.04, "Vzz_axis": "towards a neighbouring In", "isotope": "115In", "quadrupole_coupling_size_MHz": 55.9, "highest_NQR_line_MHz": 9.32}}}, "structure": {"cell": {"a": 23.224, "b": 4.514, "c": 17.449, "beta": 124.66}, "sites": [["Th", "4i", 0.2703, 0, 0.6712], ["Th", "4i", 0.3789, 0, 0.1708], ["Pd", "4i", 0.0095, 0, 0.6906], ["Pd", "4i", 0.1555, 0, 0.3865], ["Pd", "4i", 0.2488, 0, 0.8838], ["Pd", "4i", 0.3612, 0, 0.3951], ["Pd", "4i", 0.4763, 0, 0.89], ["In", "2a", 0, 0, 0], ["In", "4i", 0.0424, 0, 0.8696], ["In", "4i", 0.0994, 0, 0.4926], ["In", "4i", 0.1141, 0, 0.2027], ["In", "4i", 0.1312, 0, 0.695], ["In", "4i", 0.2013, 0, 0.0005], ["In", "4i", 0.2478, 0, 0.2055], ["In", "4i", 0.3009, 0, 0.4986], ["In", "4i", 0.3838, 0, 0.9465], ["In", "4i", 0.4374, 0, 0.7049], ["In", "4i", 0.4891, 0, 0.4079]], "relaxed_in": "r²SCAN", "starting_structure": "a calculated one from the Open Quantum Materials Database"}, "ground_state": {"method": "r²SCAN", "program": "our DFT code", "energy_above_hull_meV_per_atom": 3, "magnetic_order": "none"}, "notes_on_the_results": {"notes": ["At In11, a coarser mesh of k-points changes the gradient by 11%.", "By Löwdin's projections, In3's p orbital along the axis of Vzz holds 0.78 electrons, and the two across it 0.65 each on average; In7's p orbital along the axis of Vzz holds 0.63 electrons, and the two across it 0.76 each on average; In9's p orbital along the axis of Vzz holds 0.75 electrons, and the two across it 0.56 each on average. These counts move charge from anions to cations, so they compare only between sites with like neighbours, and to about 0.03 electron. In our tests an imbalance of under 0.2 electron followed the gradient poorly.", "The gradient at Pd1, Pd2, Pd3, Pd4 and Pd5 is what is left of large parts that cancel. In our repeats of gradients over 0.3 × 10²¹ V/m² that passed our other checks, our DFT code's and VASP's sizes differed by over a quarter at 3 of 36 sites of Pd and 12 of 55 of Pt.", "At Th1, Th2, Pd1, Pd2, Pd3, Pd4 and Pd5, a coarser mesh of k-points may change the gradient by up to a quarter, or by 0.04 × 10²¹ V/m² where it is small.", "Where the asymmetry is near 1, Vzz's sign and axis say little."]}, "run_times": {"this_property": ["Our DFT code, r²SCAN single point with electric field gradients, 2 runs (35 atoms): 55 s (81 k-points) and 1.8 min (144 k-points) on 16 vCPUs (Intel Xeon).", "Our DFT code, r²SCAN single point (35 atoms, 135 k-points): 5.2 min on 16 vCPUs (Intel Xeon).", "Together these used 2.1 vCPU-hours."]}}